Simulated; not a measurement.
{"formula": "HfZrC2", "space_group": "R-3m", "property": "phonon-limited electrical resistivity", "method": {"name": "Harmonic phonons and their coupling to the electrons by linear response in r²SCAN, without spin–orbit coupling, and then the Boltzmann equation, whose result our own script scales to the converged plasma energy", "program": "dft", "known_error": "In our tests it gave 0.35 to 1.6 times the measured resistivities of 37 compounds, and typically 0.85 times."}, "notes": ["Hf and Zr are ordered here on sites with like surroundings, over which a real sample may mix them at random. The resistivity is the ordered model's. Scattering by disorder is left out, and can far outweigh the phonons', so the disordered alloy's may be many times higher.", "The mesh of phonons stands for a supercell 11 Å wide. The electrons' smearing of 0.4 eV, with which the phonons were calculated, can hide a weak charge-density wave. For the sums over the Fermi surface, the phonons and their coupling were interpolated onto a much denser mesh.", "The resistivity that is given without an axis is the inverse of the conductivity's mean over directions, the mean free path is a mean too, and the plasma energy a root mean square.", "In our tests on 20 superconductors, λ in r²SCAN was typically 1.5 times the value inferred from experiment."], "caution": "Some of these results are doubtful; see the notes after them.", "values": {"resistivity_300K_microohm_cm": 15, "resistivity_by_axis_300K_microohm_cm": {"a": 16, "c": 15}, "resistivity_rise_300K_percent_per_K": 0.51, "resistivity_77K_microohm_cm": 0.95, "resistivity_of_8nm_wire_along_best_of_three_axes_300K_microohm_cm": 53, "current_weighted_mean_free_path_300K_nm": 22, "drude_lifetime_300K_fs": 27, "electronic_thermal_conductivity_by_wiedemann_franz_300K_W_per_m_K": 47, "plasma_energy_eV": 3.4, "plasma_energy_by_axis_eV": {"a": 3.4, "c": 3.5}, "root_mean_square_fermi_speed_1e6_m_per_s": 0.69, "states_of_both_spins_at_fermi_level_per_eV_per_atom": 0.12, "electron_phonon_coupling_lambda": 0.19, "transport_electron_phonon_coupling": 0.22, "phonon_energy_below_which_half_of_the_transport_coupling_lies_meV": 56, "phonon_energy_below_which_half_of_the_resistivity_at_77K_lies_meV": 18}, "structure": {"cell": {"a": 3.306, "c": 16.198}, "sites": [["Hf", "3a", 0, 0, 0], ["Zr", "3b", 0, 0, 0.5], ["C", "6c", 0, 0, 0.2513]], "relaxed_in": "r²SCAN", "starting_structure": "a calculated one from the Alexandria database"}, "ground_state": {"method": "r²SCAN", "program": "dft", "energy_above_hull_meV_per_atom": 2, "magnetic_order": "none"}, "notes_on_the_results": {"notes": ["In μΩ cm, the resistivity is 1207 times the transport coupling, λ_tr, over the square of the plasma energy in eV, times 0.75 for how fully 300 K excites the phonons, and times 0.94 for the rest: the current favours the states that scatter least, and the bands change within kT of the Fermi level. The rise with temperature and the value at 77 K are by Ziman's formula, which at 77 K lay 10 to 80% above the full Boltzmann equation in our tests.", "The wire is a square one along c, the best of three directions at right angles, whose walls scatter every electron diffusely. Wires in other directions may differ: in our two tests on cubic metals, they gave up to 7% more in NiAl, and about twice as much in ReO₃.", "The mean free path isn't scaled to the converged plasma energy, and its convergence with the mesh for the Fermi surface wasn't checked. With an eighth of the points on the mesh for the Fermi surface, the resistivity comes out within 1%, and the wire's differs by under 1%. The full mesh's density of states is within 3% of the converged one. The phonons' own mesh wasn't refined. At q = (0, 0, 1.5) and q = (0.5, 0, 0.5) in the reciprocal axes of the cell that is given, where a distortion would double the primitive cell, the phonons are merely interpolated, so an instability there could be missed."]}, "run_times": {"this_property": ["r²SCAN single point (4 atoms, 196 k-points): 5 s on 4 vCPUs (AMD EPYC).", "r²SCAN relaxation, 2 runs (4 atoms): 11 s (864 k-points, 4 steps) and 18 s (4,000 k-points, 2 steps) on 4 vCPUs.", "r²SCAN DFPT electron–phonon coupling with its ground state, Boltzmann resistivity and Eliashberg equations (4 atoms, 972 k-points, 36-point q-mesh, 18,432-point fine k- and q-mesh): 37 min on 60 vCPUs (Intel Xeon).", "Together these used 37 vCPU-hours."]}}